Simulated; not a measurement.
{"formula": "CuIn2PS2", "space_group": "I-4m2", "property": "point defect", "of": {"defect": "P vacancy"}, "method": {"name": "DD-RSH-CAM supercell at one k-point, with the atoms held where r²SCAN left them after a search in PBEsol, and corrected for its size", "program": "VASP 6.6.1, with our DFT code for the band gap and the permittivities, and pydefect 0.10.1 for the correction", "known_error": "Seven anion vacancies' levels were 0.2 eV from measured ones on average."}, "notes": ["Those differ slightly, which adds to the error of any difference between the runs, and can by itself fail a check.", "Charges from +3 to −3 were calculated, in a supercell of 54 atoms whose images lie 12.0 Å apart. There, at one mean-value k-point, away from Γ, VASP relaxed 15 defect structures with PBEsol, and then, with r²SCAN, the best at each charge that the defect held. A relaxation stops, often at its first step in the second functional, once it is predicted to gain under 4 meV more in the first or 8 meV in the second, and that gain is counted. One that runs out of steps may have up to 50 meV left. The size correction (after Kumagai and Oba) uses a static permittivity of 11.1 to 11.8 by axis, from our DFT code's perturbation theory with r²SCAN. That functional gives this crystal a direct gap of only 0.22 eV, so the permittivity is a rough one, from a coarse k-mesh that avoids the points of high symmetry.", "The remaining notes are on the crystal's structure and ground state.", "r²SCAN puts Cu's and Ag's filled d levels too high, so such a compound's gap is typically 0.6 to 1.1 eV too narrow, and can close."], "caution": "Some of these results are doubtful; see the notes after them.", "values": {"host_band_gap_eV": 1.35, "stable_charges": [0, -1], "transition_levels": [{"charges": "0/-1", "above_valence_band_eV": null, "below_conduction_band_eV": null}]}, "structure": {"cell": {"a": 4.039, "c": 16.707}, "sites": [["Cu", "2a", 0, 0, 0], ["In", "4e", 0, 0, 0.3409], ["P", "2c", 0, 0.5, 0.25], ["S", "4f", 0, 0.5, 0.5699]], "relaxed_in": "r²SCAN", "starting_structure": "a calculated one, made by putting other elements into a structure from the Materials Project or the Crystallography Open Database and relaxing it with the learned potential PET-OMat"}, "ground_state": {"method": "r²SCAN", "program": "our DFT code", "energy_above_hull_meV_per_atom": 16, "magnetic_order": "none"}, "notes_on_the_results": {"notes": ["VASP then ran DD-RSH-CAM on three of the defect's structures and on the perfect cell, with the atoms held. Those are the states that were stable in r²SCAN or might become so, and the hybrid hasn't tested any other charge. The valence-band top is the perfect cell's highest level, moved by r²SCAN's step from its k-point to the true top, and the gap of 1.4 eV is DD-RSH-CAM's by our DFT code. DD-RSH-CAM's share of exact exchange falls from 100% at short range to 10% at long range, which is the inverse of the crystal's electronic permittivity, and is half way between at 0.4 Å. In our tests DD-RSH-CAM gives Cu₂O its measured gap, but makes those of CuCl, CuBr and CuI 0.5 to 0.8 eV too wide.", "A carrier is widely spread in the hybrid. In so small a cell its exchange with itself and the size correction then make its level too deep, so that isn't settled. In our tests such acceptors came out 0.15 to 0.35 eV deeper than measured.", "As the Fermi level rises through the gap, the defect's charge goes from 0 to −1. (0/−1) isn't settled, and came out 0.47 eV above the valence-band top and 0.88 eV below the conduction-band bottom. No positive state was found to be stable in the gap.", "Counting from the valence-band top, the study from r²SCAN's energies, in HSE06's gap of 1.0 eV, has (0/−1) shallow, about 0.049 eV from the valence-band top by a hydrogen-like model.", "At a charge of 0, with one unpaired electron, its 4 nearest In (at first 2.53 Å away) move about 0.35 Å inwards. At a charge of −1, its 4 nearest In (at first 2.53 Å away) move about 0.3 Å inwards.", "At a charge of 0, DD-RSH-CAM leaves a force of 0.7 eV/Å, net of any in the perfect cell, on an atom, so that state might gain up to some tenths of an eV by relaxing. At a charge of 0 a carrier has a wide orbital, which in so small a cell gains up to 0.17 eV too much by exchange with itself, so it may be bound that much less."]}, "run_times": {"this_property": ["Our DFT code, r²SCAN DFPT permittivity and Born charges with their ground state (6 atoms, 400 k-points, 11×11×11 k-mesh for the density and further k-points of its own for the field's response): 72 s on 4 vCPUs (Intel Xeon 6975P-C).", "Our DFT code, RPA@r²SCAN dielectric matrix at one q-point with its ground state (6 atoms, 9 k-points, 1,223 empty bands, 150 eV screening cutoff): 21 s on 16 vCPUs (Intel Xeon).", "Our DFT code, DD-RSH-CAM single point (6 atoms, 147 k-points): 29 s on 16 vCPUs (AMD EPYC).", "Our DFT code, DD-RSH-CAM's screened stand-in single point with band energies (6 atoms, 147 k-points, bands at 1 k-point): 38 s on 16 vCPUs (AMD EPYC).", "Our DFT code, r²SCAN single point (6 atoms, 64 k-points): 7 s on 4 vCPUs (AMD EPYC).", "Our DFT code, HSE06 single point with band energies, 2 runs (6 atoms, 147 k-points): 39 s (bands at 1 k-point) and 53 s (bands at 3 k-points) on 16 vCPUs (AMD EPYC).", "Our DFT code, HSE06 single point (6 atoms, 147 k-points): 48 s on 16 vCPUs (Intel Xeon).", "Our DFT code, r²SCAN single point with band energies (6 atoms, 147 k-points, bands at 4 k-points): 7 s on 4 vCPUs (AMD EPYC).", "Our DFT code, r²SCAN DFPT permittivity and Born charges with their ground state (6 atoms, 64 k-points): 2.6 min on 4 vCPUs (AMD EPYC).", "Our DFT code, r²SCAN DFPT Γ-point phonons with their ground state (6 atoms, 64 k-points): 11 min on 4 vCPUs (AMD EPYC).", "pydefect, finite-size charge corrections, 18 runs: 2 to 3 s each on 4 vCPUs, summing to 42 s.", "Its runs, timed or not, include those on the perfect crystal, and the semilocal search for the defect's structures."]}}